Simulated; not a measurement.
{"formula": "Bi2O(PO4)", "space_group": "C2/c", "property": "elastic stiffness", "method": {"name": "r²SCAN, from the stresses under small strains with the atoms relaxed, at 0 K", "program": "dft", "known_error": "In our tests of r²SCAN on semiconductors and insulators without moments, the bulk modulus was typically 6% from the measured one (167 crystals), and the shear modulus 4%, mostly too high (57)."}, "notes": ["The values leave out spin–orbit coupling.", "The remaining notes are on the crystal's structure and ground state.", "The gap in r²SCAN is typically 20 to 30% too narrow, by our tests.", "With spin–orbit coupling a gap in r²SCAN is usually too narrow, so it needn't be nearer the real one than the gap without."], "caution": "Some of these results are doubtful; see the notes after them.", "structure": {"cell": {"a": 12.427, "b": 7.152, "c": 13.335, "beta": 115.28}, "sites": [["Bi", "8f", 0.0637, 0.1996, 0.4799], ["Bi", "8f", 0.1363, 0.2012, 0.8351], ["P", "8f", 0.1688, 0.3095, 0.2866], ["O", "8f", 0.0602, 0.0946, 0.9569], ["O", "8f", 0.1019, 0.3069, 0.16], ["O", "8f", 0.1414, 0.1323, 0.3393], ["O", "8f", 0.1372, 0.4731, 0.3429], ["O", "8f", 0.1959, 0.1851, 0.685]], "relaxed_in": "r²SCAN", "starting_structure": "a calculated one from the Alexandria database"}, "values": {"bulk_modulus_GPa": null, "shear_modulus_GPa": null, "young_modulus_GPa": null, "poisson_ratio": null, "elastically_stable": null, "elastic_constants_GPa": null, "density_g_per_cm3": 6.56}, "ground_state": {"method": "r²SCAN", "program": "dft", "energy_above_hull_meV_per_atom": 74, "magnetic_order": "none"}, "notes_on_the_results": {"notes": ["A strain of about 1% moves atoms by up to 0.18 Å, too far for the stresses to be taken as linear in it, so there are no reliable elastic constants. The crystal is very soft along that motion, or unstable. Atoms of the site O5, counting that element's sites in the structure's order, move furthest, one of them roughly along [02−1], under the strain ε₅ = −1.5%, ε₆ = +1.5% (x along a and y in the plane of a and b).", "A linear fit to the stresses all the same gives, in GPa, C₁₁ = 90.1, C₁₂ = 23.0, C₁₃ = 45.6, C₂₂ = 169, C₂₃ = 13.4, C₃₃ = 81.8, C₄₄ = 10.1, C₅₅ = 28.8, C₆₆ = 15.4, C₁₅ = −20.1, C₂₅ = −6.4, C₃₅ = −5.5, C₄₆ = −4.8 (atoms relaxed under strains of about 1%, x along a and y in the plane of a and b). Hill's mean of those gives a bulk modulus of 53.0 GPa and a shear modulus of 22.2 GPa. These numbers may be far off, and don't count as results."]}, "run_times": {"this_property": ["r²SCAN relaxation in a fixed cell for the elastic constants, 8 runs (32 atoms, 48 k-points): from 26 s to 3.7 min (both of those: 9 steps) on 16 vCPUs, summing to 14 min."]}}